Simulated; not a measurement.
{"formula": "Bi2O3", "space_group": "P2_1/c", "property": "point defect", "of": {"defect": "F on O's site", "site": ["O", "4e", 0.2163, 0.5614, 0.5748]}, "method": {"name": "HSE06 supercell at one k-point, with the atoms held where r²SCAN left them after a search in PBEsol, and corrected for its size", "program": "VASP 6.6.1, with our DFT code for the band gap and the permittivities, and pydefect 0.10.1 for the correction"}, "notes": ["Only the nearest neighbours are listed, so longer bonds may be left out.", "In such a compound of Bi, HSE06's gap may be too wide as well as too narrow, and the levels' depths err with it.", "The remaining notes are on the crystal's structure and ground state.", "With spin–orbit coupling a gap in r²SCAN is usually too narrow, so it needn't be nearer the real one than the gap without."], "caution": "Some of these results are doubtful; see the notes after them.", "values": {"host_band_gap_eV": 3.34, "stable_charges": null, "transition_levels": [{"charges": "+1/-1", "above_valence_band_eV": null, "below_conduction_band_eV": null}]}, "structure": {"cell": {"a": 9.309, "b": 7.342, "c": 10.114, "beta": 102.54}, "sites": [["Bi", "4e", 0.073, 0.1275, 0.1643], ["Bi", "4e", 0.2103, 0.5943, 0.0732], ["Bi", "4e", 0.2909, 0.1152, 0.9335], ["Bi", "4e", 0.4149, 0.5958, 0.8189], ["O", "4e", 0.0712, 0.1324, 0.825], ["O", "4e", 0.2163, 0.5614, 0.5748], ["O", "4e", 0.2217, 0.0466, 0.3434], ["O", "4e", 0.2683, 0.1966, 0.6136], ["O", "4e", 0.3068, 0.6419, 0.2838], ["O", "4e", 0.4187, 0.6481, 0.0304]], "relaxed_in": "r²SCAN", "starting_structure": "a calculated one from the Materials Project"}, "ground_state": {"method": "r²SCAN", "program": "our DFT code", "energy_above_hull_meV_per_atom": 10, "magnetic_order": "none"}, "notes_on_the_results": {"notes": ["Charges from +1 to −1 were calculated, in a supercell of 80 atoms whose images lie 11.9 Å apart. There, at one mean-value k-point, away from Γ, VASP relaxed 14 defect structures with PBEsol, and then, with r²SCAN, the best at each charge that the defect held. A relaxation stops, often at its first step in the second functional, once it is predicted to gain under 4 meV more in the first or 8 meV in the second, and that gain is counted. One that runs out of steps may have up to 50 meV left. The size correction (after Kumagai and Oba) uses a static permittivity of 22 to 86 by axis. Of three sites it is on the one that is lowest at a charge of +1, by 0.06 and 0.34 eV in PBEsol. Its other charges were started only there, and on another site its levels may differ. Of the six sites that O has, only three were calculated.", "VASP then ran HSE06 on four of the defect's structures and on the perfect cell, with the atoms held. Those are the states that were stable in r²SCAN or might become so, and the hybrid hasn't tested any other charge. The valence-band top is the perfect cell's highest level, moved by r²SCAN's step from its k-point to the true top, and the gap of 3.3 eV is HSE06's by our DFT code. These values leave out spin–orbit coupling, which narrows the ground state's gap by 0.24 eV.", "The study in r²SCAN has these doubts. At a charge of −1, but for the move of the conduction-band bottom to HSE06's, electrons are bound hardly more deeply than in the perfect crystal, if at all, and may lie on the host. So that charge isn't counted. Whether a charge more negative than +1 is stable isn't known, since that turns on an energy that this method can't give. The hybrid ran only on its structures, so a level beside a charge of −1 isn't settled here either.", "As the Fermi level rises through the gap, the defect's charge seems to go from +1 to −1. (+1/−1) isn't settled, and came out 2.86 eV above the valence-band top and 0.48 eV below the conduction-band bottom. It takes more than one electron at once (negative U), and there the charge 0 lies 0.17 eV higher.", "Counting from the valence-band top, the study from r²SCAN's energies, in the same gap, has (+1/−1) at 2.81 eV. Not all of that study's levels are settled.", "At a charge of +1, it has 3 Bi at 2.34 to 2.64 Å and 1 O at 2.70 Å, where O had 3 Bi at 2.15 to 2.53 Å and 1 O at 2.74 Å. At a charge of −1, it has 4 Bi at 2.37 to 2.84 Å and 3 O at 2.72 to 2.79 Å, where O had 3 Bi at 2.15 to 2.53 Å and 1 O at 2.82 Å, and lies 0.4 Å off the site, and one O atom has moved 0.9 Å off its site.", "The remaining notes are on the crystal's structure and ground state.", "The crystal lies 10 meV per atom above another structure of this formula, a measured one (COD 1526458) in space group P2_1/c too but with its atoms arranged differently.", "The ground state's band edges weren't searched for again with spin–orbit coupling, so its gap with that may be too wide.", "Without spin–orbit coupling, a wide gap in r²SCAN of an oxide of Bi is typically within about 10% of the measured edge of absorption."], "on_the_method": {"known_error": "Twenty donors' levels were 0.13 eV from measured ones on average, but the eight deeper than 0.1 eV were 0.3 off and the worst 1.2."}}, "run_times": {"this_property": ["Our DFT code, r²SCAN single point, 2 runs (40 atoms): 8 s (18 k-points) and 15 s (60 k-points) on 16 vCPUs (AMD EPYC).", "Our DFT code, HSE06 single point with band energies (40 atoms, 18 k-points, bands at 3 k-points): 5.5 min on 32 vCPUs (AMD EPYC).", "Our DFT code, r²SCAN single point with band energies (40 atoms, 36 k-points, bands at 4 k-points): 13 s on 16 vCPUs (AMD EPYC).", "Our DFT code, r²SCAN DFPT Γ-point phonons, permittivity and Born charges with their ground state (40 atoms, 24 k-points, further k-points of its own for the field's response): 4.1 min on 16 vCPUs (AMD EPYC).", "Our DFT code, r²SCAN DFPT Γ-point phonons with their ground state (40 atoms, 90 k-points): 15 min on 16 vCPUs (AMD EPYC).", "pydefect, finite-size charge corrections, 23 runs: 2 to 4 s each on 4 vCPUs (AMD EPYC), summing to 59 s.", "Its runs, timed or not, include those on the perfect crystal, and the semilocal search for the defect's structures."]}}